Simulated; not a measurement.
{"material": "monolayer ZrS₂ on Zn(0001)", "family": "contacts to monolayer semiconductors", "design": {"channel": "ZrS2", "contact": "Zn", "face": null}, "system": "monolayer ZrS₂ on Zn(0001)", "channel": "ZrS₂", "contact": "Zn", "contact_structure": "hcp", "contact_face": "(0001)", "method": "One unstrained sheet on a slab of the contact, relaxed in r²SCAN+rVV10 by our DFT code, with 0.1 eV of Gaussian smearing, from a structure that the learned potential PET-MAD had chosen and relaxed. The free sheet's HSE06 band edges, with spin–orbit shifts from r²SCAN in VASP, are placed by the electrostatic potential at the sheet's innermost atoms. The values are the cells' weighted mean.", "check_against_measurements": {"summary": "Against published spectra of 18 monolayers on clean conductors (such as those of Bruix et al.), hole barriers were 0.20 eV off (root mean square, and 0.64 at worst), and the change from one channel to another 0.13 eV off, while three monolayer transistors' electron barriers (Xing et al. and Liu et al.) were 0.16 to 0.63 eV under the calculated ones. The change from one contact to another is much less sure: in those spectra it was 0.23 eV off, no better than predicting no change (0.20), and in devices, mostly of thicker flakes that were calculated as one sheet, it was 0.34 eV off against 0.42, a gain that rests on one laboratory's series, with only 5 of 14 large calculated changes measured at half their size or more. One more measured contact gave no result, as its relaxation didn't settle. A later comparison, with one spectrum each of MoSSe, WSSe, PtTe₂, phosphorene, arsenene and PbI₂ (such as that of Sakano et al.), was worse: their hole barriers were 0.38 eV off (0.73 for phosphorene), and a change of channel 0.41 eV, against 0.73 for predicting none. Beyond those, only the dichalcogenides of Mo and W, PtSe₂, InSe and GaSe were compared. The other properties, the metallic compounds and most of the other contacts weren't.", "properties": {"electron barrier": {"bar": "missed, with an error of 0.23 eV in a change of contact in spectra, against 0.20 for predicting no change, though it met the bar in devices and, over all the spectra, for a change of channel", "least_change_taken_as_resolved": "0.45 eV"}, "hole barrier": {"bar": "missed, with an error of 0.23 eV in a change of contact in spectra, against 0.20 for predicting no change, though it met the bar in devices and, over all the spectra, for a change of channel", "least_change_taken_as_resolved": "0.45 eV"}}, "failed": {"a barrier's change between two contacts, against spectra": "an error in a change of 0.23 eV, against a bar of 0.40 and 0.20 for predicting no change, though it beat that against devices"}}, "limits": "This is an ideal, clean and static contact to an undoped sheet, unlike a metal that is evaporated straight onto one. The free sheet's edges are moved rigidly, which leaves out the contact's screening of the gap and the mixing of their states. Barriers read from transistors can be far lower. Only pure Fe, Co and Ni have spin, and no charge density wave is looked for, though a contact's free top layer can relax into one. The sheet can shift one thin slab's work function by up to about 0.3 eV.", "caution": "Some of these results are doubtful; see the notes after them.", "definitions": "The electron barrier is the sheet's conduction edge less the Fermi level, and the hole barrier the Fermi level less its valence edge. The spacing is between the two facing planes of atoms. The work of separation parts the two without letting either relax.", "free_sheet": {"structure": "1T", "lattice_A": [3.678, 3.678], "ionisation_energy_eV": 7.059, "electron_affinity_eV": 5.073}, "values": {"electron_barrier_eV": 0.317, "hole_barrier_eV": 1.669, "work_function_of_slab_underside_eV": 4.482, "vacuum_level_change_on_adding_sheet_eV": 0.808, "rigid_work_of_separation_J_per_m2": 0.511, "spacing_between_outer_planes_A": 2.893}, "cells": [{"contact_thickness": "4 planes", "contact_strains": [0.0335, 0.0335], "area_A2": 82.01, "weight": 0.5, "values": {"electron_barrier_eV": 0.319, "hole_barrier_eV": 1.667, "work_function_of_slab_underside_eV": 4.486, "vacuum_level_change_on_adding_sheet_eV": 0.803, "rigid_work_of_separation_J_per_m2": 0.52, "spacing_between_outer_planes_A": 2.89}, "largest_force_eV_per_A": 0.023, "structure_from_learned_potential": {"cell_A": [[-1.839, 9.556, 0.0], [-7.356, -6.371, 0.0], [0.0, 0.0, 26.876]], "symbols": ["Zr", "S", "S", "Zr", "S", "S", "Zr", "S", "S", "Zr", "S", "S", "Zr", "S", "S", "Zr", "S", "S", "Zr", "S", "S", "Zn", "Zn", "Zn", "Zn", "Zn", "Zn", "Zn", "Zn", "Zn", "Zn", "Zn", "Zn", "Zn", "Zn", "Zn", "Zn", "Zn", "Zn", "Zn", "Zn", "Zn", "Zn", "Zn", "Zn", "Zn", "Zn", "Zn", "Zn", "Zn", "Zn", "Zn", "Zn", "Zn", "Zn", "Zn", "Zn", "Zn", "Zn", "Zn", "Zn", "Zn", "Zn", "Zn", "Zn", "Zn", "Zn", "Zn", "Zn", "Zn", "Zn", "Zn", "Zn"], "positions_A": [[-9.463, 0.235, 18.487], [-9.459, 2.378, 19.863], [-7.641, 1.267, 16.952], [-11.304, 3.428, 18.424], [-11.301, 5.544, 19.858], [-9.472, 4.483, 16.939], [-7.628, 3.42, 18.399], [-7.624, 5.532, 19.848], [-5.774, 4.48, 16.943], [-9.457, 6.598, 18.428], [-9.452, 8.716, 19.873], [-7.627, 7.664, 16.946], [-3.962, 3.412, 18.446], [-3.963, 5.539, 19.876], [-2.118, 4.496, 16.967], [-5.79, 6.6, 18.424], [-5.781, 8.724, 19.852], [-3.924, 7.655, 16.956], [-7.62, 9.781, 18.429], [-7.644, 11.91, 19.853], [-5.788, 10.855, 16.953], [-0.009, -0.012, 13.967], [-1.131, 2.468, 13.953], [-2.688, 0.241, 13.947], [-4.243, -1.966, 13.943], [-5.802, -4.166, 13.921], [-2.259, 4.896, 14.374], [-3.811, 2.708, 13.969], [-5.387, 0.498, 13.95], [-6.952, -1.696, 14.002], [-3.408, 7.358, 14.313], [-4.932, 5.152, 14.031], [-6.517, 2.945, 13.93], [-8.07, 0.752, 14.257], [-1.415, -0.653, 11.631], [-2.546, 1.797, 11.631], [-4.102, -0.408, 11.631], [-5.659, -2.614, 11.631], [-7.215, -4.819, 11.631], [-3.678, 4.247, 11.631], [-5.234, 2.042, 11.631], [-6.79, -0.163, 11.631], [-0.99, 4.002, 11.631], [-4.81, 6.697, 11.631], [-6.366, 4.492, 11.631], [-7.922, 2.287, 11.631], [-2.122, 6.452, 11.631], [0.0, 0.0, 9.338], [-1.132, 2.45, 9.338], [-2.688, 0.245, 9.338], [-4.244, -1.96, 9.338], [-5.8, -4.166, 9.338], [-2.264, 4.9, 9.338], [-3.82, 2.695, 9.338], [-5.376, 0.49, 9.338], [-6.932, -1.715, 9.338], [-3.395, 7.351, 9.338], [-4.951, 5.146, 9.338], [-6.507, 2.94, 9.338], [-8.064, 0.735, 9.338], [-1.415, -0.653, 7.0], [-2.546, 1.797, 7.0], [-4.102, -0.408, 7.0], [-5.659, -2.614, 7.0], [-7.215, -4.819, 7.0], [-3.678, 4.247, 7.0], [-5.234, 2.042, 7.0], [-6.79, -0.163, 7.0], [-0.99, 4.002, 7.0], [-4.81, 6.697, 7.0], [-6.366, 4.492, 7.0], [-7.922, 2.287, 7.0], [-2.122, 6.452, 7.0]]}, "structure_after_dft": {"cell_A": [[-1.839, 9.556, 0.0], [-7.356, -6.371, 0.0], [0.0, 0.0, 26.876]], "symbols": ["Zr", "S", "S", "Zr", "S", "S", "Zr", "S", "S", "Zr", "S", "S", "Zr", "S", "S", "Zr", "S", "S", "Zr", "S", "S", "Zn", "Zn", "Zn", "Zn", "Zn", "Zn", "Zn", "Zn", "Zn", "Zn", "Zn", "Zn", "Zn", "Zn", "Zn", "Zn", "Zn", "Zn", "Zn", "Zn", "Zn", "Zn", "Zn", "Zn", "Zn", "Zn", "Zn", "Zn", "Zn", "Zn", "Zn", "Zn", "Zn", "Zn", "Zn", "Zn", "Zn", "Zn", "Zn", "Zn", "Zn", "Zn", "Zn", "Zn", "Zn", "Zn", "Zn", "Zn", "Zn", "Zn", "Zn", "Zn"], "positions_A": [[-9.462, 0.228, 18.448], [-9.456, 2.377, 19.806], [-7.649, 1.255, 16.891], [-11.301, 3.425, 18.359], [-11.3, 5.539, 19.796], [-9.471, 4.476, 16.874], [-7.625, 3.417, 18.337], [-7.623, 5.528, 19.788], [-5.769, 4.479, 16.878], [-9.456, 6.591, 18.365], [-9.446, 8.706, 19.817], [-7.63, 7.662, 16.882], [-3.961, 3.407, 18.38], [-3.968, 5.531, 19.82], [-2.118, 4.502, 16.907], [-5.791, 6.596, 18.359], [-5.778, 8.718, 19.79], [-3.914, 7.644, 16.896], [-7.617, 9.774, 18.363], [-7.642, 11.905, 19.79], [-5.787, 10.85, 16.89], [-0.007, -0.017, 13.921], [-1.13, 2.459, 13.907], [-2.689, 0.239, 13.883], [-4.243, -1.962, 13.893], [-5.8, -4.161, 13.856], [-2.251, 4.896, 14.336], [-3.805, 2.706, 13.915], [-5.384, 0.5, 13.884], [-6.947, -1.694, 13.958], [-3.411, 7.359, 14.293], [-4.929, 5.151, 13.985], [-6.506, 2.946, 13.877], [-8.058, 0.76, 14.266], [-1.415, -0.653, 11.616], [-2.546, 1.797, 11.616], [-4.102, -0.408, 11.616], [-5.659, -2.614, 11.616], [-7.215, -4.819, 11.616], [-3.678, 4.247, 11.616], [-5.234, 2.042, 11.616], [-6.79, -0.163, 11.616], [-0.99, 4.002, 11.616], [-4.81, 6.697, 11.616], [-6.366, 4.492, 11.616], [-7.922, 2.287, 11.616], [-2.122, 6.452, 11.616], [0.0, 0.0, 9.394], [-1.132, 2.45, 9.394], [-2.688, 0.245, 9.394], [-4.244, -1.96, 9.394], [-5.8, -4.166, 9.394], [-2.264, 4.9, 9.394], [-3.82, 2.695, 9.394], [-5.376, 0.49, 9.394], [-6.932, -1.715, 9.394], [-3.395, 7.351, 9.394], [-4.951, 5.146, 9.394], [-6.507, 2.94, 9.394], [-8.064, 0.735, 9.394], [-1.415, -0.653, 7.096], [-2.546, 1.797, 7.096], [-4.102, -0.408, 7.096], [-5.659, -2.614, 7.096], [-7.215, -4.819, 7.096], [-3.678, 4.247, 7.096], [-5.234, 2.042, 7.096], [-6.79, -0.163, 7.096], [-0.99, 4.002, 7.096], [-4.81, 6.697, 7.096], [-6.366, 4.492, 7.096], [-7.922, 2.287, 7.096], [-2.122, 6.452, 7.096]]}}, {"contact_thickness": "5 planes", "contact_strains": [0.0335, 0.0335], "area_A2": 82.01, "weight": 0.5, "values": {"electron_barrier_eV": 0.316, "hole_barrier_eV": 1.67, "work_function_of_slab_underside_eV": 4.477, "vacuum_level_change_on_adding_sheet_eV": 0.812, "rigid_work_of_separation_J_per_m2": 0.502, "spacing_between_outer_planes_A": 2.895}, "largest_force_eV_per_A": 0.007, "structure_from_learned_potential": {"cell_A": [[-1.839, 9.556, 0.0], [-7.356, -6.371, 0.0], [0.0, 0.0, 29.11]], "symbols": ["Zr", "S", "S", "Zr", "S", "S", "Zr", "S", "S", "Zr", "S", "S", "Zr", "S", "S", "Zr", "S", "S", "Zr", "S", "S", "Zn", "Zn", "Zn", "Zn", "Zn", "Zn", "Zn", "Zn", "Zn", "Zn", "Zn", "Zn", "Zn", "Zn", "Zn", "Zn", "Zn", "Zn", "Zn", "Zn", "Zn", "Zn", "Zn", "Zn", "Zn", "Zn", "Zn", "Zn", "Zn", "Zn", "Zn", "Zn", "Zn", "Zn", "Zn", "Zn", "Zn", "Zn", "Zn", "Zn", "Zn", "Zn", "Zn", "Zn", "Zn", "Zn", "Zn", "Zn", "Zn", "Zn", "Zn", "Zn", "Zn", "Zn", "Zn", "Zn", "Zn", "Zn", "Zn", "Zn", "Zn", "Zn", "Zn", "Zn", "Zn"], "positions_A": [[-11.948, -2.356, 20.663], [-11.937, -0.231, 22.091], [-10.08, -1.295, 19.197], [-13.772, 0.827, 20.662], [-13.792, 2.954, 22.088], [-11.938, 1.896, 19.189], [-10.1, 0.847, 20.671], [-10.096, 2.968, 22.09], [-8.268, 1.889, 19.176], [-11.953, 4.015, 20.672], [-11.956, 6.138, 22.11], [-10.115, 5.104, 19.191], [-6.426, 0.836, 20.647], [-6.429, 2.955, 22.083], [-4.578, 1.896, 19.181], [-8.257, 4.016, 20.645], [-8.248, 6.128, 22.102], [-6.419, 5.082, 19.178], [-10.099, 7.203, 20.723], [-10.097, 9.346, 22.105], [-8.28, 8.245, 19.189], [0.001, 0.012, 16.152], [-1.123, 2.445, 16.563], [-2.679, 0.255, 16.17], [-4.255, -1.954, 16.165], [-5.821, -4.146, 16.193], [-2.278, 4.905, 16.599], [-3.797, 2.702, 16.243], [-5.386, 0.494, 16.156], [-6.931, -1.698, 16.526], [-3.395, 7.34, 16.182], [-4.945, 5.138, 16.168], [-6.509, 2.941, 16.134], [-8.074, 0.718, 16.221], [-1.415, -0.653, 13.854], [-2.546, 1.797, 13.854], [-4.102, -0.408, 13.854], [-5.659, -2.614, 13.854], [-7.215, -4.819, 13.854], [-3.678, 4.247, 13.854], [-5.234, 2.042, 13.854], [-6.79, -0.163, 13.854], [-0.99, 4.002, 13.854], [-4.81, 6.697, 13.854], [-6.366, 4.492, 13.854], [-7.922, 2.287, 13.854], [-2.122, 6.452, 13.854], [0.0, 0.0, 11.58], [-1.132, 2.45, 11.58], [-2.688, 0.245, 11.58], [-4.244, -1.96, 11.58], [-5.8, -4.166, 11.58], [-2.264, 4.9, 11.58], [-3.82, 2.695, 11.58], [-5.376, 0.49, 11.58], [-6.932, -1.715, 11.58], [-3.395, 7.351, 11.58], [-4.951, 5.146, 11.58], [-6.507, 2.94, 11.58], [-8.064, 0.735, 11.58], [-1.415, -0.653, 9.326], [-2.546, 1.797, 9.326], [-4.102, -0.408, 9.326], [-5.659, -2.614, 9.326], [-7.215, -4.819, 9.326], [-3.678, 4.247, 9.326], [-5.234, 2.042, 9.326], [-6.79, -0.163, 9.326], [-0.99, 4.002, 9.326], [-4.81, 6.697, 9.326], [-6.366, 4.492, 9.326], [-7.922, 2.287, 9.326], [-2.122, 6.452, 9.326], [0.0, 0.0, 7.0], [-1.132, 2.45, 7.0], [-2.688, 0.245, 7.0], [-4.244, -1.96, 7.0], [-5.8, -4.166, 7.0], [-2.264, 4.9, 7.0], [-3.82, 2.695, 7.0], [-5.376, 0.49, 7.0], [-6.932, -1.715, 7.0], [-3.395, 7.351, 7.0], [-4.951, 5.146, 7.0], [-6.507, 2.94, 7.0], [-8.064, 0.735, 7.0]]}, "structure_after_dft": {"cell_A": [[-1.839, 9.556, 0.0], [-7.356, -6.371, 0.0], [0.0, 0.0, 29.11]], "symbols": ["Zr", "S", "S", "Zr", "S", "S", "Zr", "S", "S", "Zr", "S", "S", "Zr", "S", "S", "Zr", "S", "S", "Zr", "S", "S", "Zn", "Zn", "Zn", "Zn", "Zn", "Zn", "Zn", "Zn", "Zn", "Zn", "Zn", "Zn", "Zn", "Zn", "Zn", "Zn", "Zn", "Zn", "Zn", "Zn", "Zn", "Zn", "Zn", "Zn", "Zn", "Zn", "Zn", "Zn", "Zn", "Zn", "Zn", "Zn", "Zn", "Zn", "Zn", "Zn", "Zn", "Zn", "Zn", "Zn", "Zn", "Zn", "Zn", "Zn", "Zn", "Zn", "Zn", "Zn", "Zn", "Zn", "Zn", "Zn", "Zn", "Zn", "Zn", "Zn", "Zn", "Zn", "Zn", "Zn", "Zn", "Zn", "Zn", "Zn", "Zn"], "positions_A": [[-11.952, -2.355, 20.566], [-11.942, -0.232, 21.995], [-10.076, -1.3, 19.103], [-13.777, 0.826, 20.564], [-13.794, 2.954, 21.992], [-11.944, 1.896, 19.091], [-10.104, 0.846, 20.573], [-10.102, 2.966, 21.994], [-8.272, 1.887, 19.08], [-11.957, 4.016, 20.572], [-11.965, 6.136, 22.019], [-10.119, 5.114, 19.098], [-6.428, 0.837, 20.554], [-6.432, 2.955, 21.991], [-4.58, 1.899, 19.083], [-8.262, 4.015, 20.553], [-8.25, 6.126, 22.013], [-6.427, 5.084, 19.081], [-10.105, 7.204, 20.646], [-10.101, 9.349, 22.016], [-8.294, 8.241, 19.096], [0.003, -0.001, 16.098], [-1.117, 2.439, 16.462], [-2.675, 0.248, 16.106], [-4.25, -1.953, 16.096], [-5.807, -4.152, 16.139], [-2.276, 4.898, 16.489], [-3.801, 2.694, 16.172], [-5.374, 0.493, 16.096], [-6.924, -1.701, 16.436], [-3.398, 7.338, 16.109], [-4.95, 5.141, 16.11], [-6.506, 2.94, 16.077], [-8.072, 0.72, 16.152], [-1.415, -0.653, 13.846], [-2.546, 1.797, 13.846], [-4.102, -0.408, 13.846], [-5.659, -2.614, 13.846], [-7.215, -4.819, 13.846], [-3.678, 4.247, 13.846], [-5.234, 2.042, 13.846], [-6.79, -0.163, 13.846], [-0.99, 4.002, 13.846], [-4.81, 6.697, 13.846], [-6.366, 4.492, 13.846], [-7.922, 2.287, 13.846], [-2.122, 6.452, 13.846], [0.0, 0.0, 11.617], [-1.132, 2.45, 11.617], [-2.688, 0.245, 11.617], [-4.244, -1.96, 11.617], [-5.8, -4.166, 11.617], [-2.264, 4.9, 11.617], [-3.82, 2.695, 11.617], [-5.376, 0.49, 11.617], [-6.932, -1.715, 11.617], [-3.395, 7.351, 11.617], [-4.951, 5.146, 11.617], [-6.507, 2.94, 11.617], [-8.064, 0.735, 11.617], [-1.415, -0.653, 9.401], [-2.546, 1.797, 9.401], [-4.102, -0.408, 9.401], [-5.659, -2.614, 9.401], [-7.215, -4.819, 9.401], [-3.678, 4.247, 9.401], [-5.234, 2.042, 9.401], [-6.79, -0.163, 9.401], [-0.99, 4.002, 9.401], [-4.81, 6.697, 9.401], [-6.366, 4.492, 9.401], [-7.922, 2.287, 9.401], [-2.122, 6.452, 9.401], [0.0, 0.0, 7.116], [-1.132, 2.45, 7.116], [-2.688, 0.245, 7.116], [-4.244, -1.96, 7.116], [-5.8, -4.166, 7.116], [-2.264, 4.9, 7.116], [-3.82, 2.695, 7.116], [-5.376, 0.49, 7.116], [-6.932, -1.715, 7.116], [-3.395, 7.351, 7.116], [-4.951, 5.146, 7.116], [-6.507, 2.94, 7.116], [-8.064, 0.735, 7.116]]}}], "notes_on_the_results": {"known_limit": "For monolayer ZrS₂ on Zn(0001), the barriers depend on where in the sheet its HSE06 edges are lined up. If r²SCAN+rVV10's potential is read at the face that is away from the contact, in place of the innermost atoms, the electron barrier is about 0.12 eV lower, and the hole barrier as much higher, which is 6% of the sheet's gap. Which reading is the better is untested here, so that is an uncertainty, and not a correction. Both come from the same runs of our DFT code, and differ because the contact doesn't shift the potential evenly through the sheet."}, "run_times": ["starting structure from the learned potential PET-MAD, 2 runs (73 to 86 atoms): 42 to 59 s each on 16 vCPUs (AMD EPYC).", "r²SCAN+rVV10 relaxation in our DFT code, 2 runs (73 to 86 atoms): 299 to 551 s each on 16 vCPUs (Intel Xeon).", "r²SCAN+rVV10 single point in our DFT code, 2 runs (73 to 86 atoms): 120 to 167 s each on 60 vCPUs (AMD EPYC).", "r²SCAN+rVV10 single points on the whole and its two parts in our DFT code, 2 runs (73 to 86 atoms): 512 to 539 s each on 16 vCPUs (Intel Xeon)."]}